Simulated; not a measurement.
{"formula": "CrTi(PO4)3", "space_group": "P1", "property": "orbital make-up of the electronic states", "method": {"name": "r²SCAN+U (U = 1 eV on Cr and 1.4 eV on Ti), with Löwdin's projections of the states", "program": "our DFT code", "known_error": "In our tests on eleven compounds of Cr to Ni, VASP's U, which acts on other orbitals than our DFT code's, gave the d states 1 to 9 points more of the valence edge, in one made the lowest empty state another band's, and moved the d states' centre up by up to 0.4 eV and the anion's p down by up to 0.6 in the five where those were compared, while another choice of orbitals often changes a share by 10 to 60% of itself."}, "notes": ["Our DFT code projects the states on free atoms' orbitals, made orthogonal by Löwdin's method, and our own script averages over energy, so counts and shares are approximate.", "A shell's centre is the mean energy of the middle 80% of its filled states, over all its element's atoms, and its marks are the means around their 10% and 90% points. Its count includes its share of the bonds, so a formally empty shell has one too.", "What a shell has below the lowest energy that is counted, as in the 2s bands of N, O and F, is left out, so its count can be short.", "Energies are from the valence-band top, and states are counted down to −12 eV. A shell may have gaps between its marks, so its centre is a mean and needn't be a level. Weight in a distant band can pull a mark far out, and the centre too.", "The U lowers the filled states of the shell that it acts on and raises the empty ones, so these figures depend on its size.", "The shares of the highest filled and the lowest empty state are means over any states that are degenerate with them. Those within 0.3 eV can differ, since a flatter band nearby can outweigh that state.", "The rest of the states lies in shells that aren't named, such as most elements' outer s, or in no orbital, as between the atoms. Most metals' empty p shells aren't projected on, so their neighbours' counts and shares take in part of that weight.", "The remaining notes are on the crystal's structure and ground state.", "r²SCAN+U can choose the wrong magnetic order, or give one to a crystal that really has none.", "With a U, an order of the d orbitals can distort a crystal far more than it really does."], "caution": "The crystal's structure or ground state is in some doubt; see the notes after the results.", "structure": {"cell": {"a": 8.417, "b": 8.418, "c": 8.579, "alpha": 60.66, "beta": 60.69, "gamma": 60.5}, "sites": [["Cr", "1a", 0, 0, 0], ["Cr", "1a", 0.4991, 0.5005, 0.5005], ["Ti", "1a", 0.2335, 0.2285, 0.3355], ["Ti", "1a", 0.7288, 0.7326, 0.8362], ["P", "1a", 0.1283, 0.8201, 0.6783], ["P", "1a", 0.3201, 0.6281, 0.1781], ["P", "1a", 0.3978, 0.1219, 0.6641], ["P", "1a", 0.6218, 0.898, 0.1644], ["P", "1a", 0.8345, 0.3846, 0.6714], ["P", "1a", 0.8854, 0.3344, 0.1713], ["O", "1a", 0.0137, 0.3742, 0.5], ["O", "1a", 0.0618, 0.2769, 0.2185], ["O", "1a", 0.0775, 0.8379, 0.8714], ["O", "1a", 0.139, 0.807, 0.1647], ["O", "1a", 0.1708, 0.9974, 0.5197], ["O", "1a", 0.2181, 0.0819, 0.8265], ["O", "1a", 0.2933, 0.4644, 0.1736], ["O", "1a", 0.3045, 0.6364, 0.6666], ["O", "1a", 0.338, 0.5761, 0.3717], ["O", "1a", 0.3884, 0.1754, 0.4716], ["O", "1a", 0.4119, 0.2944, 0.6717], ["O", "1a", 0.4501, 0.082, 0.1824], ["O", "1a", 0.4998, 0.6662, 0.0206], ["O", "1a", 0.5783, 0.7205, 0.3283], ["O", "1a", 0.5797, 0.9476, 0.684], ["O", "1a", 0.6638, 0.4216, 0.617], ["O", "1a", 0.6737, 0.8878, 0.9727], ["O", "1a", 0.6994, 0.3468, 0.3392], ["O", "1a", 0.7813, 0.5592, 0.7192], ["O", "1a", 0.7963, 0.9089, 0.1717], ["O", "1a", 0.8457, 0.1978, 0.839], ["O", "1a", 0.8763, 0.5143, 0.0002], ["O", "1a", 0.9189, 0.1655, 0.1161], ["O", "1a", 0.9626, 0.7968, 0.6734]], "relaxed_in": "r²SCAN+U (U = 1 eV on Cr and 1.4 eV on Ti)", "starting_structure": "a calculated one from the Materials Project"}, "values": {"filled_shells": {"Cr 3d": {"electrons_per_atom": 3.9, "centre_eV": -3.93, "lower_mark_eV": -7.3, "upper_mark_eV": -0.8}, "Ti 3d": {"electrons_per_atom": 1.9, "centre_eV": -4.09, "lower_mark_eV": -7.3, "upper_mark_eV": -1.3}, "P 3p": {"electrons_per_atom": 1.0, "centre_eV": -5.28, "lower_mark_eV": -6.7, "upper_mark_eV": -2.2}, "O 2p": {"electrons_per_atom": 4.9, "centre_eV": -3.08, "lower_mark_eV": -6.8, "upper_mark_eV": -0.6}}, "shares_within_0.3_eV_of_the_valence_band_top_percent": {"O 2p": 90, "Cr 3d": 8, "Ti 3d": 1, "the rest": 2}, "shares_within_0.3_eV_of_the_conduction_band_bottom_percent": {"O 2p": 51, "Cr 3d": 44, "P 3p": 1, "Ti 3d": 1, "the rest": 3}, "shares_of_the_highest_filled_state_percent": {"O 2p": 98, "Cr 3d": 1, "the rest": 1}, "shares_of_the_lowest_empty_state_percent": {"O 2p": 53, "Cr 3d": 42, "P 3p": 1, "the rest": 3}, "other_spins_edge_below_the_valence_band_top_eV": 0.12, "other_spins_edge_above_the_conduction_band_bottom_eV": 1.63, "top_and_bottom_have_opposite_spins": false}, "ground_state": {"method": "r²SCAN+U", "program": "our DFT code", "energy_above_hull_meV_per_atom": 78, "magnetic_order": "ferromagnetic"}, "notes_on_the_results": {"notes": ["The remaining notes are on the crystal's structure and ground state.", "The crystal's structure is within 0.1 Å of space group Cc.", "The crystal's relaxation began in space group R3c with 34 atoms in the primitive cell, and didn't keep that symmetry.", "The electrons with a U may settle in several states, and this is the lowest that a search found in this cell.", "In our tests on oxides of tetravalent or pentavalent Cr, so narrow a gap in r²SCAN with a U was typically a quarter of HSE06's. So it may be several times too narrow, though the only one that we could set against measurement was too wide."]}, "run_times": {"this_property": ["Our DFT code, r²SCAN+U single point with density of states (68 atoms, 48 k-points, 256-point k-mesh for the density of states, spin-polarised): 41 min on 16 vCPUs (AMD EPYC)."]}}